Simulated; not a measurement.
{"material": "amorphous SiO₂/largely crystalline HfO₂ with an oxide layer of 50% In and 50% Ti", "family": "dipole layers between amorphous silica and largely crystalline hafnia", "design": {"dopant": "In", "codopant": "Ti", "share": 50}, "added_cations_1e14_per_cm2": {"In": 3.63, "Ti": 3.63}, "method": "Learned potentials made this structure. NEP89 quenched the two films, and PET-MAD relaxed them, and then, with every mass set to 25 u, melted the middle of the stack at 5000 K, held it at 3200 K for 4.5 ps, cooled it to 1400 K in 9 ps and then to 100 K, and relaxed it. r²SCAN at 500 eV (PAW, Γ point, dipole correction) then relaxed it for up to 12 steps, towards 0.12 eV/Å. Atoms tagged 0 stayed where the potentials put them, and those tagged 2 moved as one body. The undoped stacks' and crystalline oxides' values were calculated beforehand in the DFT code, with the same PAW files. A threshold shift is the vacuum step of a blank, which is the same stack with a layer of HfO₂, less this stack's.", "check_against_measurements": "This method missed its check: for six elements, differences between mean shifts were 0.32 V off, where 0.25 was allowed and predicting no change gives 0.44. That supports a large change's direction, and not its size. The other quantities are unchecked. No measured shift was compared for In. Measured with Ti alone, in other stacks: about +0.25 V for 1 nm of its oxide (Maeng et al., Applied Physics Letters 96, 082905, 2010).", "limits": "There is no silicon channel, gate metal or fixed charge, and the layer was put at the interface by hand. The potentials have no explicit long-range electrostatics. PET-MAD's energies favour large dipoles more than r²SCAN's do, so it probably exaggerates differences between layers. The slab's free faces can set its gap. The melt's height is fixed by an assumed volume for each oxide, which the added thickness mostly repeats.", "note": "This is one small glass. Its step scatters from glass to glass by 0.6 to 1.2 V, depending on the layer, so only the mean of many is a prediction. A state's shares are as the DFT code divides it among the atoms, and another division would give other shares.", "zero_of_the_shifts": "The blank only adds HfO₂ to HfO₂, which should shift nothing, yet its vacuum step lies 0.26 ± 0.05 V from that of the stack with no layer, for an unknown cause. So the zero of these shifts is unsure by about that much, and those from the blank were mostly more negative than the measured ones. This layer's mean shift is negative from the blank and positive from the stack with no layer, so the calculation doesn't show which way it moves a threshold.", "threshold_shift_of_all_cells_V": {"mean": -0.048, "standard_error": 0.059, "cells": 126, "mean_from_the_stack_with_no_layer": 0.223}, "left_out_of_the_mean_because": "the gap was under 0.2 eV", "r2SCAN": {"vacuum_step_hafnia_less_silica_eV": -3.554, "slab_gap_eV": 0.046, "highest_filled_state_shares": {"O": 0.94, "Si": 0.06, "Hf": 0.0, "Ti": 0.0, "In": 0.0}, "lowest_empty_state_shares": {"O": 0.2, "Si": 0.0, "Hf": 0.04, "Ti": 0.76, "In": 0.0}, "threshold_shift_V": 1.729, "largest_force_left_eV_per_angstrom": 0.11, "dopants": {"In": {"effective_coordination_number": 4.45, "oxygen_bond_angstrom": 2.119, "share_of_its_oxygens_on_Si": 0.39, "share_of_its_oxygens_on_Hf": 0.61}, "Ti": {"effective_coordination_number": 4.11, "oxygen_bond_angstrom": 1.847, "share_of_its_oxygens_on_Si": 0.56, "share_of_its_oxygens_on_Hf": 0.5}}, "Si_O_Si_bridges": 38, "oxygens_on_one_Si": 20, "O_O_bonds": 0}, "structure_from_the_learned_potentials": {"cell_angstrom": [10.5, 10.5, 29.0], "elements": "O Si O O O O O O Si Si O O O Si O O O Si O O Si O O O Si Si O Si Si Si Si O O O O O O Si Si O Si O Si O O O O O Si Si O O O Si O O O Si O O Si O Si O O Si Si O O O O O Hf O O O Hf O O O O O O O O O Hf O Hf O O O O O O O Hf O O O O O Hf O Hf O O O Hf O Hf Hf Hf O O O Hf O Hf Hf O O O Hf Hf O Hf O Hf O O Hf O O O Hf O Hf Hf Hf O Hf O O O O O O Ti O O Ti Ti In O O Ti O In O O O In O O In", "tags": "1100001100011111010100011011000110001000100101011100010010010101011010002121112222112222121221221112211112122222121211112112212221221111121221111111111111111111111111", "positions_angstrom": [[9.922, 9.715, 16.267], [0.698, 1.251, 9.326], [7.84, 9.416, 5.743], [8.157, 5.403, 7.532], [1.144, 0.239, 5.99], [3.814, 4.537, 5.73], [5.92, 9.031, 10.639], [6.498, 0.948, 9.878], [5.002, 1.686, 6.265], [2.759, 5.348, 6.693], [5.724, 2.92, 5.519], [4.024, 10.376, 9.396], [3.535, 2.325, 12.402], [3.856, 3.483, 11.338], [7.312, 4.87, 11.99], [5.974, 6.983, 12.286], [7.448, 3.324, 9.04], [0.108, 3.468, 13.414], [1.737, 1.59, 8.112], [2.014, 0.168, 13.284], [8.158, 5.497, 5.904], [0.932, 2.723, 5.792], [3.029, 6.828, 6.111], [9.612, 5.044, 9.704], [10.12, 8.569, 11.833], [9.995, 9.21, 8.795], [9.811, 8.545, 10.247], [10.442, 0.698, 16.733], [6.322, 9.556, 6.309], [4.019, 7.942, 6.727], [8.679, 4.283, 8.582], [5.516, 5.758, 9.994], [9.16, 7.673, 12.717], [1.177, 5.092, 6.592], [6.14, 9.698, 7.927], [0.122, 8.522, 5.747], [9.555, 6.087, 15.22], [4.744, 5.787, 8.589], [5.435, 4.437, 5.974], [9.903, 0.354, 8.845], [5.889, 5.538, 11.584], [5.652, 0.36, 5.648], [0.051, 3.935, 6.369], [4.62, 4.69, 12.137], [9.838, 3.474, 7.764], [4.907, 3.066, 10.133], [8.956, 8.503, 7.783], [2.405, 4.055, 10.754], [0.838, 0.631, 12.212], [6.085, 2.368, 9.221], [4.578, 7.365, 8.163], [5.369, 8.294, 5.895], [9.338, 4.465, 5.416], [5.559, 8.532, 12.126], [8.583, 6.984, 5.504], [2.973, 9.179, 6.636], [0.127, 2.621, 10.019], [1.333, 9.26, 6.593], [5.412, 1.902, 7.81], [10.43, 4.607, 12.256], [9.041, 8.372, 6.161], [0.337, 2.067, 12.723], [1.845, 1.586, 6.492], [1.36, 0.586, 10.678], [5.596, 4.886, 7.536], [6.207, 10.277, 14.533], [5.585, 10.122, 9.433], [3.397, 1.702, 6.082], [1.207, 8.154, 12.055], [3.217, 5.222, 8.275], [0.969, 8.95, 8.15], [6.674, 5.241, 5.275], [6.453, 7.771, 23.299], [6.401, 9.273, 13.29], [10.409, 6.033, 23.672], [3.697, 4.254, 18.219], [7.949, 9.537, 17.546], [9.286, 7.629, 17.79], [2.351, 9.529, 23.719], [5.156, 9.52, 23.668], [2.67, 4.273, 21.895], [10.45, 4.284, 21.709], [4.31, 9.54, 20.08], [6.446, 2.632, 19.772], [2.352, 6.023, 23.713], [7.926, 0.774, 21.908], [6.452, 0.772, 23.295], [7.598, 9.525, 23.725], [0.159, 4.233, 19.521], [10.457, 0.776, 21.712], [3.754, 0.617, 18.211], [10.402, 2.536, 23.663], [2.676, 0.774, 21.904], [1.159, 5.944, 16.602], [5.207, 7.766, 21.71], [7.928, 7.778, 21.914], [0.184, 7.638, 16.048], [6.178, 3.907, 14.713], [3.786, 8.027, 18.225], [5.199, 4.27, 21.702], [2.346, 2.528, 23.714], [9.322, 0.897, 17.988], [5.241, 0.884, 19.623], [9.397, 9.483, 19.949], [2.706, 2.457, 18.146], [10.458, 7.79, 21.719], [9.26, 2.506, 20.002], [7.922, 4.28, 21.902], [3.79, 6.023, 22.186], [7.593, 2.525, 23.714], [9.04, 6.028, 22.198], [1.202, 4.277, 23.292], [2.765, 6.245, 17.881], [5.205, 0.767, 21.707], [1.63, 8.215, 14.835], [5.155, 6.016, 23.664], [5.255, 7.657, 19.624], [1.362, 8.163, 17.846], [0.076, 7.744, 19.532], [0.046, 4.277, 16.092], [5.151, 2.524, 23.661], [7.632, 2.294, 16.418], [1.295, 0.565, 17.726], [1.208, 7.778, 23.302], [1.203, 0.777, 23.297], [3.957, 6.08, 19.973], [3.792, 9.524, 22.191], [7.598, 6.022, 23.723], [9.036, 2.529, 22.189], [9.332, 6.063, 20.043], [10.408, 9.536, 23.683], [3.786, 2.524, 22.184], [3.973, 2.493, 19.981], [3.981, 8.594, 12.558], [6.87, 0.475, 18.522], [7.863, 2.573, 18.36], [9.18, 4.292, 17.96], [6.448, 4.273, 23.29], [0.123, 0.742, 19.67], [9.044, 9.529, 22.203], [2.676, 7.776, 21.907], [5.249, 4.34, 19.587], [1.133, 3.7, 17.714], [10.49, 2.013, 15.875], [4.638, 0.029, 14.843], [7.019, 9.713, 15.861], [10.082, 10.12, 12.366], [9.147, 3.641, 14.211], [7.473, 2.722, 14.715], [4.06, 6.096, 16.437], [1.256, 5.954, 19.427], [0.571, 4.24, 10.518], [2.357, 8.791, 13.271], [8.69, 5.788, 13.178], [6.451, 5.982, 19.882], [6.891, 1.181, 14.021], [2.706, 9.534, 18.55], [1.322, 2.406, 19.76], [3.531, 1.63, 14.268], [6.482, 4.349, 17.853], [3.492, 2.62, 16.122], [1.522, 9.595, 19.92], [4.868, 4.288, 16.209], [6.784, 8.109, 18.374], [1.19, 3.94, 14.49], [7.896, 6.072, 18.399]]}, "structure_after_r2SCAN": {"cell_angstrom": [10.5, 10.5, 29.0], "elements": "O Si O O O O O O Si Si O O O Si O O O Si O O Si O O O Si Si O Si Si Si Si O O O O O O Si Si O Si O Si O O O O O Si Si O O O Si O O O Si O O Si O Si O O Si Si O O O O O Hf O O O Hf O O O O O O O O O Hf O Hf O O O O O O O Hf O O O O O Hf O Hf O O O Hf O Hf Hf Hf O O O Hf O Hf Hf O O O Hf Hf O Hf O Hf O O Hf O O O Hf O Hf Hf Hf O Hf O O O O O O Ti O O Ti Ti In O O Ti O In O O O In O O In", "tags": "1100001100011111010100011011000110001000100101011100010010010101011010002121112222112222121221221112211112122222121211112112212221221111121221111111111111111111111111", "positions_angstrom": [[9.983, 9.658, 15.901], [0.712, 1.224, 9.303], [7.84, 9.416, 5.743], [8.157, 5.403, 7.532], [1.144, 0.239, 5.99], [3.814, 4.537, 5.73], [6.181, 8.887, 10.542], [6.562, 0.912, 9.867], [5.002, 1.686, 6.265], [2.759, 5.348, 6.693], [5.724, 2.92, 5.519], [4.097, 10.28, 9.648], [3.535, 2.332, 12.301], [3.895, 3.486, 11.259], [7.363, 4.578, 11.81], [6.379, 6.806, 12.212], [7.448, 3.324, 9.04], [0.226, 3.422, 13.167], [1.737, 1.59, 8.112], [2.246, 0.018, 13.116], [8.158, 5.497, 5.904], [0.932, 2.723, 5.792], [3.029, 6.828, 6.111], [9.605, 5.075, 9.68], [10.322, 8.506, 11.768], [9.995, 9.21, 8.795], [9.805, 8.522, 10.247], [10.45, 0.658, 16.326], [6.322, 9.556, 6.309], [4.019, 7.942, 6.727], [8.679, 4.283, 8.582], [5.539, 5.764, 9.974], [9.554, 7.542, 12.794], [1.177, 5.092, 6.592], [6.14, 9.698, 7.927], [0.122, 8.522, 5.747], [9.391, 5.976, 14.981], [4.744, 5.787, 8.589], [5.435, 4.437, 5.974], [9.903, 0.354, 8.845], [5.982, 5.389, 11.494], [5.652, 0.36, 5.648], [0.051, 3.935, 6.369], [4.639, 4.7, 12.091], [9.838, 3.474, 7.764], [4.985, 3.075, 10.116], [8.956, 8.503, 7.783], [2.472, 4.05, 10.642], [1.018, 0.536, 12.132], [6.127, 2.315, 9.205], [4.578, 7.365, 8.163], [5.369, 8.294, 5.895], [9.338, 4.465, 5.416], [5.821, 8.334, 11.991], [8.583, 6.984, 5.504], [2.973, 9.179, 6.636], [0.169, 2.604, 10.003], [1.333, 9.26, 6.593], [5.412, 1.902, 7.81], [10.536, 4.57, 12.03], [9.041, 8.372, 6.161], [0.545, 1.978, 12.634], [1.845, 1.586, 6.492], [1.417, 0.504, 10.58], [5.596, 4.886, 7.536], [6.367, 10.178, 14.317], [5.625, 10.062, 9.464], [3.397, 1.702, 6.082], [1.425, 8.105, 11.76], [3.217, 5.222, 8.275], [0.969, 8.95, 8.15], [6.674, 5.241, 5.275], [6.387, 7.744, 22.872], [6.62, 9.093, 13.171], [10.343, 6.005, 23.246], [3.612, 4.266, 17.832], [8.067, 9.496, 17.338], [9.275, 7.586, 17.396], [2.285, 9.501, 23.293], [5.09, 9.493, 23.242], [2.603, 4.246, 21.469], [10.384, 4.257, 21.282], [4.249, 9.506, 19.672], [6.365, 2.622, 19.349], [2.286, 5.996, 23.287], [7.859, 0.747, 21.481], [6.385, 0.744, 22.869], [7.531, 9.498, 23.299], [0.115, 4.196, 19.121], [10.39, 0.748, 21.285], [3.731, 0.58, 17.805], [10.335, 2.508, 23.236], [2.609, 0.746, 21.478], [1.044, 5.933, 16.251], [5.14, 7.738, 21.284], [7.862, 7.751, 21.488], [0.111, 7.583, 15.553], [6.142, 3.77, 14.323], [3.772, 7.993, 17.783], [5.133, 4.243, 21.276], [2.279, 2.5, 23.288], [9.333, 0.883, 17.582], [5.198, 0.851, 19.198], [9.308, 9.46, 19.475], [2.676, 2.441, 17.742], [10.392, 7.762, 21.293], [9.198, 2.471, 19.602], [7.856, 4.252, 21.476], [3.724, 5.995, 21.759], [7.526, 2.498, 23.287], [8.974, 6.001, 21.772], [1.136, 4.25, 22.866], [2.696, 6.238, 17.423], [5.139, 0.74, 21.281], [1.721, 8.052, 14.511], [5.088, 5.989, 23.238], [5.201, 7.638, 19.205], [1.335, 8.127, 17.436], [0.068, 7.7, 19.099], [-0.046, 4.251, 15.754], [5.084, 2.496, 23.235], [7.694, 2.302, 16.007], [1.289, 0.543, 17.343], [1.141, 7.751, 22.876], [1.136, 0.75, 22.87], [3.906, 6.068, 19.582], [3.725, 9.497, 21.764], [7.531, 5.994, 23.297], [8.969, 2.501, 21.762], [9.272, 6.045, 19.642], [10.341, 9.509, 23.256], [3.72, 2.497, 21.758], [3.915, 2.463, 19.564], [4.24, 8.264, 12.432], [6.888, 0.475, 18.2], [7.809, 2.533, 17.956], [9.12, 4.261, 17.614], [6.381, 4.245, 22.864], [0.121, 0.722, 19.255], [8.978, 9.501, 21.776], [2.61, 7.749, 21.481], [5.182, 4.318, 19.147], [1.084, 3.661, 17.356], [10.518, 1.977, 15.493], [4.805, -0.111, 14.665], [7.192, 9.699, 15.644], [10.283, 10.015, 12.396], [9.217, 3.57, 13.893], [7.508, 2.669, 14.287], [3.953, 6.037, 15.968], [1.206, 5.929, 19.029], [0.66, 4.249, 10.298], [2.585, 8.622, 13.013], [8.693, 5.71, 12.857], [6.389, 5.943, 19.435], [6.97, 1.071, 13.698], [2.673, 9.492, 18.128], [1.275, 2.372, 19.402], [3.683, 1.439, 14.044], [6.411, 4.303, 17.416], [3.54, 2.549, 15.82], [1.455, 9.553, 19.515], [4.833, 4.267, 15.761], [6.79, 8.111, 18.073], [1.232, 4.006, 14.264], [7.861, 6.041, 17.978]]}, "run_times": ["melt and quench of 2 cells with the learned potential PET-MAD, 64 runs (166 atoms): 2,006 to 6,057 s each on 4 vCPUs (AMD EPYC, Intel Xeon).", "r²SCAN relaxation, 127 runs (166 atoms): 87 to 971 s each on 16 vCPUs (AMD EPYC, Intel Xeon).", "HSE06 single point, 4 runs (166 atoms): 554 to 1,938 s each on 16 vCPUs (AMD EPYC, Intel Xeon)."]}